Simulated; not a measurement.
{"formula": "TiGe2", "space_group": "P6_222", "property": "surface energy and work function", "of": {"face": "(1 0 -1 0)", "terminations": ["half a plane of Ge, with Ti at 0.71 Å beneath it as cut", "half a plane of Ge, with Ge at 0.71 Å beneath it as cut"]}, "method": {"name": "r²SCAN on a slab", "program": "dft", "known_error": "In our r²SCAN tests, work functions were 0.2 eV too low on average and up to 0.7 (37 faces of 16 crystals), and five elements' mean surface energies within 21% of measurement; compounds' are untested."}, "notes": ["The surface stress is rough: in our test on one face of a metal, it went from 0.8 to 1.9 N/m with the mesh and the thickness.", "The cut leaves half of one plane on each side, and a face that ends in a whole plane can have very different values.", "The cut breaks 30.0 Ti–Ge (2.67 to 2.84 Å), 18.0 Ge–Ge (2.67 to 2.84 Å) and 6.0 Ti–Ti (3.34 Å) bonds per nm², for the two new faces together.", "The slab's two sides differ, so its energy and stress are their means, and any pair of numbers is in the order of the terminations.", "The slab is bare and stoichiometric. A learned potential (PET-OMat) chose its cut and starting positions, from which r²SCAN relaxed it, with its middle held. A reconstruction may have been missed, and no other thickness was tried."], "caution": "The crystal's structure or ground state is in some doubt; see the notes after the results.", "structure": {"cell": {"a": 4.918, "c": 6.782}, "sites": [["Ti", "3c", 0.5, 0, 0], ["Ge", "6i", 0.1661, 0.3322, 0]], "relaxed_in": "r²SCAN", "starting_structure": "a calculated one from the Alexandria database", "slab": {"atoms": 27, "thickness_A": 12.8, "surface_cell": {"a": 4.92, "b": 6.78, "gamma": 90.0}}}, "values": {"mean_surface_energy_J_per_m2": 1.41, "work_function_eV": [4.33, 4.54], "mean_tensile_surface_stress_averaged_over_directions_N_per_m": 0.9, "outer_atoms_move_out_from_slab_middle_A": [{"Ge": -0.12}, {"Ge": -0.32}]}, "ground_state": {"method": "r²SCAN", "program": "dft", "energy_above_hull_meV_per_atom": 62, "magnetic_order": "none"}, "notes_on_the_results": {"notes": ["Another cut of this face gives 1.47 J/m², as the mean of its two sides.", "Another cut of this face gives 1.44 J/m².", "The remaining notes are on the crystal's structure and ground state.", "Another structure of this formula, one built by analogy with a form of HfGe₂, in space group Cmcm, lies 24 meV per atom below the crystal.", "Another structure of this formula, one from the Materials Project in space group Fddd, lies 14 meV per atom below the crystal."]}, "run_times": {"this_property": ["The learned potential PET-OMat, first guess at the structure, which DFT may not use (9 atoms): 10 s on 4 vCPUs (AMD EPYC).", "The learned potential PET-OMat, screening and relaxations of candidate slabs, 3 runs (at most 112 atoms): from 32 s (1 face) to 2.2 min (14 faces) on 16 vCPUs, summing to 3.7 min.", "r²SCAN relaxation in a fixed cell, 5 runs (cell with vacuum): from 26 s (18 atoms, 64 k-points, 7 steps) to 2.1 min (27 atoms, 48 k-points, 7 steps) on 16 vCPUs (AMD EPYC), summing to 6.5 min.", "r²SCAN single point, 7 runs: from 21 s (18 atoms, 121 k-points, cell with vacuum) to 74 s (45 atoms, 49 k-points, cell with vacuum) on 16 vCPUs (AMD EPYC), summing to 6.8 min.", "r²SCAN single point, 2 runs (9 atoms): 21 s (1,210 k-points) and 84 s (1,408 k-points) on 4 vCPUs (AMD EPYC).", "Together these used 4.7 vCPU-hours.", "These runs were for 5 cuts of its faces together."]}}